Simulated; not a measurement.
{"formula": "Ba6TeS4", "space_group": "Cmcm", "property": "lattice thermal conductivity", "of": {"temperature_K": 300}, "method": {"name": "the phonons' Boltzmann equation with three-phonon, four-phonon and isotope scattering but none by electrons or spins, and wave-like tunnelling between branches, on forces from r²SCAN+rVV10", "program": "The DFT code, phono3py 4.13 and FourPhonon 1.3, with our own scripts for the force constants", "known_error": "In our test on six metals, against the lattice's part in published calculations that have the electrons' scattering, three came within 15% and three were about 2 to 4 times too high, and four carbides and nitrides that we checked for their high values were 4 to 9 times too high."}, "notes": ["Te and S are ordered here on sites with like surroundings, over which a real sample may mix them at random. The conductivity is the ordered model's. Scattering by disorder is left out, so the disordered alloy's may be several times lower, above all where it mixes unlike masses.", "The conductivity is a mean over directions, for the perfect lattice as it is at 0 K, whether or not that survives to this temperature.", "The force constants were fitted to the forces in 64 randomly displaced supercells, without the long-range forces of Born charges, which need a gap.", "The forces are those of the ferromagnetic state that was calculated, at 0 K. Heat that the spins carry is left out, and so is their scattering of phonons. That scattering would lower the lattice's part, above all where the spins are disordered.", "The strongest bonds set the cubic forces' share, which says little of a loosely held atom.", "The carriers' medians are weighted by the heat that each mode carries, and that of the free path needn't be the product of the other two. These medians follow whichever modes still carry the heat, so more scattering can raise them.", "The carriers' speed along a direction is only its part that way, and the figures that name no direction are of the mean.", "Branches are counted from the lowest at each wavevector.", "The phonons' mesh has 234 wavevectors, and a listed mode's share of the heat is that of all its equivalent wavevectors together. The modes nearest Γ also stand for the longer waves that the mesh misses, so their shares, and those of the lowest frequencies, depend on the mesh.", "Tunnelling between branches is in the conductivity, and is left out of the shares of the heat and of the medians.", "An element's sites are numbered in the order in which the structure lists them.", "The heat capacity and the diffusivity too are the vibrations' alone.", "The supercells' electrons are smeared by 0.2 eV, which weakens any anomaly that comes from the Fermi surface.", "Wavevectors q are in the reciprocal axes of the conventional cell.", "The values leave out spin–orbit coupling.", "The remaining notes are on the crystal's structure and ground state.", "r²SCAN+rVV10 can give a metal moments that are too large, or that the real one lacks, and can choose the wrong order."], "caution": "Some of these results are doubtful; see the notes after them.", "values": {"conductivity_W_per_m_K": 2.0, "conductivity_by_axis_W_per_m_K": {"a": 3.3, "b": 1.5, "c": 1.2}, "isotopically_pure_conductivity_W_per_m_K": 2.0, "conductivity_in_100_nm_grains_W_per_m_K": 1.5, "conductivity_by_axis_within_one_100_nm_grain_W_per_m_K": {"a": 2.5, "b": 1.1, "c": 0.84}, "frequency_below_which_heat_is_carried_in_100_nm_grains_cm-1": {"50%": 49, "90%": 78}, "percent_of_heat_by_the_lowest_three_branches_in_100_nm_grains": 29, "lattice_thermal_diffusivity_mm2_per_s": 1.8, "isochoric_heat_capacity_MJ_per_m3_K": 1.12, "heat_carriers": {"median_free_path_nm": 23, "median_speed_km_per_s": 1.5, "median_lifetime_ps": 17, "percent_of_heat_capacity_that_carries_half_the_heat": 2.4}, "heat_carriers_along_the_best_direction": {"median_speed_km_per_s": 1.2, "median_lifetime_ps": 16, "percent_of_heat_capacity_that_carries_half_the_heat": 2.1}, "heat_carriers_along_the_worst_direction": {"median_speed_km_per_s": 1.0, "median_lifetime_ps": 20, "percent_of_heat_capacity_that_carries_half_the_heat": 0.53}, "frequency_below_which_heat_is_carried_cm-1": {"50%": 41, "90%": 74}, "percent_of_heat_by_frequency_cm-1": {"0 to 20": 18, "20 to 30": 18, "30 to 40": 13, "40 to 50": 12, "50 to 60": 15, "60 to 70": 11, "70 to 80": 7, "80 to 90": 3, "over 90": 4}, "percent_of_heat_by_branch": {"1": 14, "2": 13, "3": 10, "4": 7, "5": 8, "6": 5, "7 to 66": 43}, "modes_that_carry_the_most_heat": [{"branch": 3, "at": "q = (1/13, 0, 0)", "equivalent_wavevectors": 2, "frequency_cm-1": 21, "speed_km_per_s": 3.6, "lifetime_ps": 66, "percent_of_heat": 3.5}, {"branch": 2, "at": "q = (1/13, 1/3, 0)", "equivalent_wavevectors": 4, "frequency_cm-1": 17, "speed_km_per_s": 1.8, "lifetime_ps": 100, "percent_of_heat": 3.0}, {"branch": 4, "at": "q = (0, 0, 1/3)", "equivalent_wavevectors": 2, "frequency_cm-1": 16, "speed_km_per_s": 3.2, "lifetime_ps": 72, "percent_of_heat": 2.6}, {"branch": 7, "at": "q = (1/13, 1/3, 1/3)", "equivalent_wavevectors": 8, "frequency_cm-1": 37, "speed_km_per_s": 3.0, "lifetime_ps": 16, "percent_of_heat": 2.1}, {"branch": 1, "at": "q = (1/13, 1/3, 1/3)", "equivalent_wavevectors": 8, "frequency_cm-1": 18, "speed_km_per_s": 1.7, "lifetime_ps": 46, "percent_of_heat": 1.9}, {"branch": 5, "at": "q = (1/13, 0, 1/3)", "equivalent_wavevectors": 4, "frequency_cm-1": 27, "speed_km_per_s": 3.4, "lifetime_ps": 20, "percent_of_heat": 1.7}, {"branch": 1, "at": "q = (1/13, 0, 1/3)", "equivalent_wavevectors": 4, "frequency_cm-1": 15, "speed_km_per_s": 1.9, "lifetime_ps": 61, "percent_of_heat": 1.6}, {"branch": 5, "at": "q = (0, 1/3, 1/3)", "equivalent_wavevectors": 4, "frequency_cm-1": 28, "speed_km_per_s": 2.5, "lifetime_ps": 28, "percent_of_heat": 1.6}], "heat_capacity_weighted_anharmonic_linewidth_percent_of_frequency": 1.4, "cubic_forces_at_classical_thermal_displacements_percent_of_harmonic": 22, "four_phonon_percent_of_heat_carrying_phonons_scattering": 13, "tunnelling_percent_of_conductivity": 7}, "structure": {"cell": {"a": 4.584, "b": 14.912, "c": 23.116}, "sites": [["Ba", "4a", 0, 0, 0], ["Ba", "4c", 0, 0.1648, 0.25], ["Ba", "8f", 0, 0.2733, 0.5808], ["Ba", "8f", 0, 0.4606, 0.1589], ["Te", "4c", 0, 0.8418, 0.25], ["S", "8f", 0, 0.0929, 0.1236], ["S", "8f", 0, 0.3623, 0.0416]], "relaxed_in": "r²SCAN+rVV10", "starting_structure": "a calculated one from the Alexandria database"}, "ground_state": {"method": "r²SCAN+rVV10", "program": "dft", "energy_above_hull_meV_per_atom": 39, "magnetic_order": "ferromagnetic", "kind_of_order_is_decided_in_this_method": false}, "notes_on_the_results": {"notes": ["Its phonons live so long that scattering by electrons, which is left out, may well dominate. So the conductivity may be several times too high, and fall too fast with temperature.", "In r²SCAN+rVV10 the crystal has no gap, or one of under 0.1 eV. Heat that electrons carry, which is most of a good metal's, is left out, and so is their scattering of phonons. In our test, InAs, InSb and black phosphorus, whose calculated gaps are under 0.1 eV, came within 13% of their measured conductivities. Cu, TiC and θ-TaN came within 15% of the lattice's part in published calculations that have that scattering, but W was 4 times as high. Al was about 2 to 3.5 times as high as published even without it. TiN, HfN, TaC and NbC, which were checked for their high values, were 4 to 9 times as high as published lattice parts.", "The conductivity would be 15% higher without four-phonon scattering, and 1% lower in the relaxation-time approximation.", "Our own correction for the longest sound waves, which phono3py's mesh samples poorly, gives 10% of the conductivity.", "The grains' walls are taken to scatter every phonon. The conductivity in grains includes 0.14 W/(m K) of tunnelling, which was calculated again with the walls' scattering added to the modes' widths. The values by axis within one grain include tunnelling.", "Tunnelling isn't calculated again for the mean values without four-phonon scattering and with one isotope of each element, but is held at 0.14 W/(m K).", "By the fitted force constants, the lowest optical mode at Γ is 17 cm⁻¹, moving the atoms mostly along b, with 75% of its kinetic energy on Ba (36% on Ba3 and 20% on Ba4), 13% on S and 12% on Te; and the lowest mode of the waves that double the cell, at q = (0, 0, 1/2), is 11 cm⁻¹, moving the atoms mostly along b, with 76% of its kinetic energy on Ba (28% on Ba3 and 24% on Ba4), 12% on S and 12% on Te. Under 40 cm⁻¹ the fit can be off by tens of cm⁻¹, and can hide a weak instability. A mode can be low because its atoms are heavy, so these shares needn't show which atom is held most loosely.", "A separate calculation of its harmonic spectrum, by frozen waves, found no imaginary mode at its own wavevectors.", "The remaining notes are on the crystal's structure and ground state.", "The magnetic order is undecided, since a rougher run with opposed spins, which are slight within the atomic spheres, ended near or below parallel spins and wasn't followed up."]}, "run_times": {"this_property": ["Drawing of randomly displaced supercells: 2 s on 4 vCPUs (AMD EPYC).", "r²SCAN+rVV10 single point, 68 runs (spin-polarised): from 60 s (66 atoms, 8 k-points) to 12 min (110 atoms, 16 k-points) on 16 vCPUs, summing to 3.1 h.", "phono3py and FourPhonon, phonon Boltzmann transport with three-phonon scattering and randomly sampled four-phonon processes, after a fit of force constants to given forces (22 atoms, 234 three-phonon q-points): 6.7 min on 16 vCPUs (AMD EPYC).", "Together these used 52 vCPU-hours."]}}